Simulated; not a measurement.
{"formula": "GaF3", "space_group": "R-3c", "property": "point defect", "of": {"defect": "Al on Ga's site"}, "method": {"name": "r²SCAN supercell at one k-point, searched from several starting structures in PBEsol, corrected for its size, and set against HSE06's band edges", "program": "VASP 6.6.1, with our DFT code for the band edges and the permittivity, and pydefect 0.10.1 for the correction"}, "notes": ["Charges from +2 to −2 were calculated, in a supercell of 64 atoms whose images lie 9.9 Å apart. There, at one mean-value k-point, away from Γ, VASP relaxed 15 defect structures with PBEsol, and then, with r²SCAN, the best at each charge that the defect held. A relaxation stops, often at its first step in the second functional, once it is predicted to gain under 4 meV more in the first or 8 meV in the second, and that gain is counted. One that runs out of steps may have up to 50 meV left. The size correction (after Kumagai and Oba) uses a static permittivity of 5.8 to 6.6 by axis.", "An electron that might trap itself beside it wasn't sought. Only the nearest neighbours are listed, so longer bonds may be left out. HSE06 often makes so wide a gap too narrow, by a few tenths of an eV or, in the widest, by over 2 eV, so levels may lie further from one edge or both than is given, and one just inside the true gap may be missed. The edges' error also passes into the formation energies of charged states, and of those with a shallow or localised carrier.", "The remaining notes are on the crystal's structure and ground state.", "The gap of a halide in r²SCAN is typically 25 to 35% too narrow, by our tests."], "caution": "Some of these results are doubtful; see the notes after them.", "structure": {"cell": {"a": 4.936, "c": 13.1}, "sites": [["Ga", "6b", 0, 0, 0], ["F", "18e", 0.3805, 0, 0.25]], "relaxed_in": "r²SCAN", "starting_structure": "a measured one from the Crystallography Open Database"}, "values": {"host_band_gap_eV": 7.75, "stable_charges": [0], "transition_levels": [], "formation_energy_with_fermi_level_at_valence_band_top_eV": {"0": -0.07}, "formation_energy_with_fermi_level_in_mid_gap_eV": -0.07, "growth_for_these_energies": {"favours_the_defect": "most", "chemical_potentials_from_elements_at_0_K_eV": {"Al": -3.87, "Ga": 0.0}, "in_equilibrium_with": ["solid AlF₃ from the Materials Project"]}}, "ground_state": {"method": "r²SCAN", "program": "our DFT code", "energy_above_hull_meV_per_atom": 0, "magnetic_order": "none"}, "notes_on_the_results": {"notes": ["Aligned by the mean electrostatic potential, HSE06's valence-band top lies 1.13 eV below r²SCAN's, and its conduction-band bottom 0.41 eV above r²SCAN's, whose gap is 6.21 eV with the supercell's settings. Unless it is said below, a deep level stays put while those edges move, so its depth changes by that edge's shift.", "At a charge of 0, it has 6 F at 1.81 Å, where Ga had 6 F at 1.89 Å. At a charge of +1 the defect has the localised hole. 92% of its orbital is on one F. The F's bond to Al, of 1.81 Å, lengthens by 0.28 Å, and its bond to Ga, of 1.90 Å, lengthens by 0.38 Å. The F moves 0.24 Å relative to those neighbours.", "The following capture's numbers are only for information, and aren't settled, since the energy of one of its two charges isn't. At a charge of +1 the defect can capture an electron from the conduction-band bottom, which frees 5.85 eV. The atoms then move, by 3.8 amu^½ Å in mass-weighted distance, and give 2.32 eV to phonons, so the emission peaks at 3.53 eV. Of that relaxation, 0.61 eV is the correction for the cell's size, mostly for the ions' polarisation beyond it. The motion and its forces are only those within the cell. By the forces that set off that motion, the phonons' mean energy is 45 meV, and so the Huang–Rhys factor is 51. That makes the band 0.76 eV wide at half its height in the cold, and 0.91 eV at 300 K. The two states' parabolas cross 1.3 eV up, which is the classical barrier to capture without light. Any error in HSE06's gap passes into these energies.", "A hole traps itself beside it by 1.90 eV, and in the perfect crystal by 1.77 eV, so the defect hardly binds it, and the energy and levels at a charge of +1 aren't counted.", "These numbers aren't settled, and are only for information. With the Fermi level at the valence-band top, the formation energy came out at 0.11 eV at a charge of +2 and −1.97 eV at +1. A localised carrier's energy is from an orbital of the distorted cell without it, and moves with its band edge from r²SCAN to HSE06. Counted from the valence-band top, the runs put the level (+1/0) at 1.90 eV.", "F₂ is taken as no richer than at 1000 K and 1 bar, and all else is at 0 K. When neutral it costs about nothing, so it mixes freely with the host."], "on_the_method": {"known_error": "This sort of defect wasn't checked systematically, but donors' levels deeper than 0.1 eV were 0.4 eV from measured ones on average, and anion vacancies' 0.6 eV; formation energies were 0.5 eV off for Schottky and Frenkel pairs, nearly all in halides, and a like calculation of neutral oxygen vacancies was 0.8 eV off."}}, "run_times": {"this_property": ["Our DFT code, r²SCAN single point (8 atoms, 100 k-points): 3 s on 4 vCPUs (AMD EPYC 9R45).", "Our DFT code, HSE06 single point with band energies (8 atoms, 4×4×4 k-mesh, bands at 2 k-points): 14 s on 16 vCPUs (Intel Xeon).", "Our DFT code, r²SCAN single point with band energies (8 atoms, 6×6×6 k-mesh, bands at 4 k-points): 5 s on 4 vCPUs (Intel Xeon).", "Our DFT code, r²SCAN DFPT Γ-point phonons, permittivity and Born charges with their ground state (8 atoms, 100 k-points, further k-points of its own for the field's response): 25 s on 4 vCPUs (AMD EPYC).", "pydefect, finite-size charge corrections, 16 runs: 2 to 3 s each on 4 vCPUs (AMD EPYC), summing to 33 s.", "Its runs, timed or not, include those on the perfect crystal, and any on an element, but not those behind its hull of competing phases."]}}